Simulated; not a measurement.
{"material": "amorphous Bi₆₉Si₁₆Nb₁₅ oxide", "family": "optical oxide films and glasses", "design": {"base": "Bi", "second": "Nb", "second_percent": 15, "third": "Si", "third_percent": 16, "fourth": null, "fourth_percent": 0}, "nominal_atomic_percent": {"Bi": 25.27, "Nb": 5.49, "O": 63.37, "Si": 5.86}, "method": "One cell of this glass, which learned potentials quenched from the melt and DFT then relaxed. One cell's values scatter about the glass's. Springs kept the hot anions from pairing. So fast a quench leaves more disorder than a real glass has, and the composition may really crystallise or unmix. VASP then calculated the cells in r²SCAN+rVV10 at one k-point, without spin. A cell counts as relaxed if no force is over 0.15 eV/Å. A learned potential proposes how the ions follow a strain or a field, and directions in which it slides are pinned. That can leave one cell's modulus a fifth too high. The moduli are Voigt's averages, an upper bound. Neighbours are counted within 1.32 times the cation's usual distance to its three nearest anions, and their means are over the cations. The mean bond length averages each kind of bond's median. The formation energy is from the elements' crystals and molecules, whose runs had their own cutoff and k-meshes, with no correction. The electrons' responses are plain r²SCAN's. ε∞ and the Born charges are from our DFT code, by perturbation theory on a 3×3×3 mesh, and the ions' part of κ from its r²SCAN+rVV10 forces at one k-point. For the charges and the ions' part, our DFT code first relaxed each cell's atoms and volume again, in r²SCAN+rVV10. ε∞, the other values and any relaxed structure shown are of the cells as VASP had relaxed them. The spectrum is VASP's, of independent electrons on a 2×2×2 mesh, with the empty bands raised by HSE06's shift. Tauc's line is fitted where α is 30,000 to 200,000 per cm, and no gap is given where it ends well below the cells' lowest transitions. The index is at 633 nm, from our DFT code's ε∞, with that spectrum's dispersion.", "check_against_measurements": {"summary": "Against measurements on dense films and bulk glasses of oxides and oxynitrides, this method's mean error, and its root-mean-square error in a change, were: density 1% low and 5% (45 cases); Young's modulus 18% low and 21% (29 cases); index 1% high and 3% (34 cases); dielectric constant κ 3% low and 37% (76 cases); Tauc gap 13% low and 23% (31 cases, and 1 with no value). Over amorphous materials of all sorts, they were 1% high and 2% for 50 bond lengths, and 1% high and 13% for 53 coordination numbers. No formation energy or thermal conductivity was compared. Those cases had ε∞, the Born charges and the forces from VASP, so the index and κ with our DFT code's haven't been compared with measurements.", "properties": {"density": {"bar": "met", "least_change_taken_as_resolved": "12%"}, "Young's modulus": {"bar": "missed, with an error in a change of 21% (23% among films), against a bar of 11% and 64% for predicting no change", "least_change_taken_as_resolved": "26%"}, "refractive index": {"bar": "missed, with an error in a change of 4.1% among films, against a bar of 3.5% and 19% for predicting no change", "least_change_taken_as_resolved": "7%"}, "dielectric constant κ": {"bar": "missed, with an error in a change of 37% (45% among films), against a bar of 15% and 90% for predicting no change", "least_change_taken_as_resolved": "57%"}, "Tauc gap": {"bar": "missed, with an error in a change of 23%, against a bar of 9% and 39% for predicting no change", "least_change_taken_as_resolved": "26%"}, "mean bond length": {"bar": "missed, with an error in a change of 2.7% among films, against a bar of 2% and 22% for predicting no change", "least_change_taken_as_resolved": "4%"}, "mean coordination number": {"bar": "missed, with an error in a change of 13% (15% among films), against a bar of 10% and 69% for predicting no change", "least_change_taken_as_resolved": "17%"}}}, "atoms_in_the_cell": {"Bi": 26, "Nb": 6, "O": 66, "Si": 6}, "density_g_per_cm3": 7.446, "youngs_modulus_gpa": 60.586, "mean_coordination": 5.447, "mean_bond_length_angstrom": 2.191, "formation_energy_ev_per_atom": -1.943, "static_dielectric_constant": 32.22, "refractive_index": 2.308, "tauc_gap_ev": 3.613, "bulk_modulus_gpa": 50.354, "shear_modulus_gpa": 23.312, "electronic_dielectric_constant": 5.001, "hse06_gap_between_levels_at_gamma_ev": 3.857, "failures": [], "structure_from_the_learned_potential": {"cubic_cell_side_angstrom": 11.903, "positions_angstrom": {"Bi": [[8.622, 11.875, 1.876], [8.957, 5.318, 10.82], [2.177, 10.316, 9.68], [7.652, 8.785, 4.752], [5.6, 11.807, 7.774], [5.302, 10.36, 11.488], [10.54, 2.461, 0.468], [4.349, 8.248, 7.234], [0.944, 4.54, 4.341], [11.28, 9.646, 3.663], [7.972, 8.642, 0.54], [8.661, 6.309, 7.141], [1.682, 4.224, 8.316], [4.362, 9.289, 2.986], [7.007, 3.499, 0.939], [4.425, 6.713, 10.511], [0.825, 5.819, 0.228], [7.775, 3.543, 5.145], [2.298, 11.524, 1.555], [8.795, 0.264, 10.258], [5.983, 6.081, 2.773], [3.708, 2.877, 5.724], [0.517, 7.726, 6.528], [3.584, 1.771, 10.158], [9.455, 6.045, 3.376], [10.47, 11.208, 6.833]], "Nb": [[10.691, 8.331, 9.941], [7.867, 9.041, 9.041], [10.655, 1.84, 4.411], [6.914, 0.257, 4.705], [10.304, 3.168, 8.054], [2.845, 3.133, 1.934]], "O": [[9.828, 3.67, 4.493], [4.485, 10.287, 7.007], [5.895, 1.561, 5.528], [7.156, 11.049, 6.156], [1.332, 0.478, 10.139], [7.106, 4.241, 3.125], [10.584, 1.153, 9.337], [8.125, 1.966, 8.961], [2.028, 4.202, 6.278], [10.796, 11.835, 4.659], [1.459, 9.081, 3.45], [4.928, 4.536, 6.188], [8.127, 5.82, 5.047], [2.396, 6.569, 11.004], [7.405, 10.748, 0.421], [9.676, 9.68, 8.46], [9.125, 7.243, 9.249], [7.76, 7.367, 2.916], [10.01, 9.638, 1.36], [0.514, 2.275, 4.393], [8.572, 1.658, 0.079], [6.775, 1.2, 2.459], [0.077, 8.102, 8.664], [4.172, 1.881, 2.801], [9.164, 4.159, 0.846], [7.188, 3.983, 10.519], [10.205, 3.855, 9.99], [0.377, 11.647, 7.868], [0.745, 7.085, 1.882], [10.33, 1.782, 2.481], [2.872, 10.417, 11.723], [7.358, 8.375, 7.406], [0.314, 10.876, 1.487], [6.003, 3.415, 8.228], [10.261, 7.741, 4.302], [4.035, 8.501, 9.408], [10.38, 1.926, 6.568], [5.235, 11.54, 3.67], [1.234, 4.195, 1.949], [1.564, 6.674, 4.433], [4.742, 0.042, 1.038], [3.902, 11.707, 9.407], [10.403, 11.846, 11.863], [6.779, 8.338, 10.502], [3.348, 7.416, 2.58], [10.93, 6.918, 11.19], [5.788, 1.727, 10.187], [2.948, 3.885, 3.86], [3.246, 2.647, 8.245], [8.451, 1.334, 4.546], [2.07, 1.654, 0.965], [7.792, 10.536, 3.552], [11.745, 9.663, 11.024], [6.626, 5.664, 0.834], [4.278, 5.506, 8.657], [11.405, 4.552, 7.518], [5.49, 8.892, 1.202], [2.319, 8.543, 6.964], [5.604, 8.384, 4.4], [11.574, 9.573, 5.907], [3.925, 3.963, 0.802], [9.134, 9.359, 10.76], [6.892, 10.692, 9.091], [8.794, 4.143, 7.432], [6.67, 5.924, 7.69], [0.506, 2.447, 8.502]], "Si": [[11.089, 10.443, 0.408], [0.27, 0.912, 8.997], [6.82, 2.778, 9.471], [5.465, 4.856, 7.708], [5.22, 0.712, 2.433], [1.801, 7.523, 3.064]]}}, "structure_relaxed_by_dft": {"cubic_cell_side_angstrom": 11.718, "positions_angstrom": {"Bi": [[8.52, 0.055, 1.845], [8.8, 5.308, 10.726], [2.15, 9.125, 9.542], [7.575, 8.884, 4.798], [5.476, 11.595, 7.651], [5.092, 10.343, 11.094], [10.552, 2.548, 0.568], [4.512, 8.013, 7.024], [0.766, 4.54, 4.284], [11.221, 9.356, 3.663], [7.718, 8.472, 0.613], [8.794, 6.129, 6.92], [1.439, 4.204, 8.2], [4.691, 9.339, 2.964], [6.876, 3.452, 0.987], [4.628, 6.655, 10.531], [1.047, 5.886, 0.099], [7.6, 3.483, 5.141], [2.305, 11.143, 1.595], [8.551, 0.19, 10.238], [5.862, 6.01, 2.986], [3.588, 2.905, 5.79], [0.612, 7.412, 6.433], [3.501, 1.706, 9.962], [9.286, 5.871, 3.258], [10.466, 10.898, 6.845]], "Nb": [[10.492, 8.147, 9.808], [7.72, 8.715, 8.828], [10.44, 1.752, 4.457], [6.517, 0.385, 4.457], [10.049, 2.953, 8.056], [2.434, 3.265, 1.698]], "O": [[9.668, 3.636, 4.454], [4.4, 10.063, 6.765], [5.661, 1.6, 5.569], [6.949, 10.874, 5.825], [1.427, 0.999, 10.128], [7.09, 4.155, 3.086], [10.482, 1.123, 9.297], [8.222, 2.07, 8.787], [1.934, 4.367, 6.175], [10.581, 11.532, 4.556], [1.685, 9.037, 3.353], [4.877, 4.568, 6.169], [7.883, 5.773, 4.928], [2.364, 7.191, 10.674], [7.348, 10.668, 0.316], [9.604, 9.283, 8.168], [9.035, 6.969, 9.042], [7.64, 7.363, 2.83], [9.813, 9.293, 1.424], [0.456, 2.315, 4.531], [8.471, 1.621, 0.222], [6.616, 1.238, 2.339], [0.199, 7.877, 8.67], [4.386, 2.596, 1.957], [9.091, 4.151, 0.93], [7.039, 3.939, 10.362], [10.096, 3.834, 9.899], [0.501, 11.31, 8.017], [1.07, 6.833, 1.977], [10.181, 1.706, 2.498], [2.907, 10.028, 11.587], [7.276, 8.26, 7.065], [0.269, 10.599, 1.584], [5.903, 3.281, 8.121], [10.411, 7.326, 4.37], [4.275, 8.457, 9.293], [10.05, 1.76, 6.472], [4.621, 0.312, 3.471], [0.595, 3.902, 1.794], [1.766, 6.687, 4.523], [4.549, 0.241, 0.798], [3.915, 11.477, 9.281], [10.166, 11.532, 0.053], [6.686, 7.814, 10.179], [3.635, 7.376, 2.674], [10.662, 6.768, 11.116], [6.029, 1.447, 10.007], [2.667, 3.908, 3.546], [3.125, 2.589, 7.968], [8.163, 1.287, 4.385], [1.943, 1.555, 1.124], [6.815, 10.337, 3.287], [11.559, 9.392, 10.942], [6.271, 5.605, 0.919], [4.398, 5.484, 8.689], [11.11, 4.527, 7.454], [5.499, 8.738, 1.05], [2.402, 8.074, 7.288], [5.593, 8.19, 4.582], [11.699, 9.372, 5.859], [2.87, 4.439, 0.323], [8.912, 9.215, 10.463], [6.806, 10.368, 8.896], [8.675, 4.011, 7.228], [6.775, 5.795, 7.637], [0.403, 2.34, 8.071]], "Si": [[10.873, 10.146, 0.503], [0.36, 0.921, 8.944], [6.818, 2.694, 9.331], [5.507, 4.808, 7.678], [5.001, 1.106, 2.095], [2.077, 7.459, 3.112]]}}, "run_times": ["r²SCAN response to a field in our DFT code, 8 runs (98 to 104 atoms): 35 to 45 s each on one H100.", "r²SCAN+rVV10 relaxation in our DFT code, 4 runs (98 to 104 atoms): 116 to 273 s each on 8 vCPUs (AMD EPYC, Intel Xeon).", "r²SCAN+rVV10 force constants in our DFT code, along moves proposed by the learned potential PET-MAD-S 1.6, 4 runs (98 to 104 atoms): 218 to 520 s each on 8 vCPUs (AMD EPYC, Intel Xeon)."]}